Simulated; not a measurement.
{"formula": "CrFe3As4", "space_group": "Pm", "property": "magnetic ground state among collinear orders", "method": {"name": "r²SCAN", "program": "dft", "known_error": "On metals of V to Ni other than oxides and halides in our tests, it told rightly whether a magnet has a net moment or is an antiferromagnet in 82 of 96, made strong magnets' net moments 14% too large on average, and gave moments to 13 of 22 that have no magnetic order. Its competing phases and elements may have used any of our builds. Put on one zero, their energies agreed within 0.13 meV per atom in nine of ten, but about one magnetic run in fifty ended in another state."}, "notes": ["The moments are spins alone, and a site's is that within a sphere whose radius is about 0.4 of its atom's shortest bond.", "A label such as Fe1 counts that element's sites, in the structure's order.", "r²SCAN puts the magnetic metals Cr, Fe and Co too low in energy beside many of their compounds, so one that has been made can seem unstable, most of all where that element is among its competing phases.", "Plain r²SCAN's moments in the antiferromagnetic metals that we tested were about right where the measured ones are large, but 1 to 2 μB too high where those are about 2 μB or less. Plain r²SCAN also gives moments, small or large, to many metals that have no magnetic order."], "caution": "Some of these results are doubtful; see the notes after them.", "values": {"magnetic_order": "antiferromagnetic", "kind_of_order_is_decided_in_this_method": true, "net_moment_μB_per_formula_unit": 0.0, "site_moments_μB": {"Cr": [2.58, -2.58], "Fe1": [2.49, -2.49], "Fe2": [2.41, -2.41], "Fe3": [2.37, -2.37], "As1": [0.06, -0.06], "As2": [0.07, -0.07], "As3": [0.07, -0.07], "As4": [0.07, -0.07]}, "list_of_orders": [{"order": "spins opposed in none of the Cr–Fe1 pairs at 2.85 Å, all of the Fe2–Fe3 pairs at 2.87 Å, all at 2.92 Å and all of the Cr–Fe3 pairs at 2.96 Å", "energy_meV_per_magnetic_atom": -21}, {"order": "the ground state's order (spins opposed in none of the Cr–Fe1 pairs at 2.85 Å, all of the Fe2–Fe3 pairs at 2.87 Å, all at 2.92 Å and none of the Cr–Fe3 pairs at 2.96 Å)", "energy_meV_per_magnetic_atom": -17.1}, {"order": "spins opposed in none of the Cr–Fe1 pairs at 2.85 Å, none of the Fe2–Fe3 pairs at 2.87 Å, all at 2.92 Å and none of the Cr–Fe3 pairs at 2.96 Å", "energy_meV_per_magnetic_atom": -4.1}, {"order": "spins opposed in all of the Cr–Fe1 pairs at 2.85 Å, all of the Fe2–Fe3 pairs at 2.87 Å, all at 2.92 Å and all of the Cr–Fe3 pairs at 2.96 Å", "energy_meV_per_magnetic_atom": -2.5}, {"order": "parallel spins", "energy_meV_per_magnetic_atom": 0}, {"order": "Cr opposed to Fe (spins opposed in all of the Cr–Fe1 pairs at 2.85 Å, none of the Fe2–Fe3 pairs at 2.87 Å, none at 2.92 Å and all of the Cr–Fe3 pairs at 2.96 Å)", "energy_meV_per_magnetic_atom": 67}]}, "structure": {"cell": {"a": 5.532, "b": 3.465, "c": 6.203, "beta": 89.55}, "sites": [["Cr", "1a", 0, 0, 0], ["Fe", "1a", 0.4987, 0, 0.9193], ["Fe", "1b", 0.488, 0.5, 0.5073], ["Fe", "1b", 0.9912, 0.5, 0.4128], ["As", "1a", 0.2012, 0, 0.6312], ["As", "1a", 0.7047, 0, 0.2942], ["As", "1b", 0.2939, 0.5, 0.14], ["As", "1b", 0.7827, 0.5, 0.7858]], "relaxed_in": "r²SCAN", "starting_structure": "a calculated one from the Materials Project"}, "ground_state": {"method": "r²SCAN", "program": "dft", "energy_above_hull_meV_per_atom": 49}, "notes_on_the_results": {"notes": ["By their coarse meshes of k-points, the list's energies can be several meV off.", "Spins are opposed in all of the Fe2–Fe3 pairs at 2.81 Å and in none of the Cr–Fe1 pairs at 2.82 Å.", "This is the lowest state found from 39 collinear starts. The list's distances and energies, per Cr or Fe atom, are from rougher runs with fewer k-points, on the structure relaxed from parallel spins. With the two compared states relaxed and with the full k-points, this state lies 41 meV per Cr or Fe atom below parallel spins. The order that is lowest in the list ends 5.3 meV per Cr or Fe atom above this one. The list leaves out further states, from −2.4 up.", "This order ends lower than in the list, after a relaxation that strains the crystal by up to 2.0% and shifts atoms by up to 0.11 Å."]}}